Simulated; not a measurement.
{"film": "amorphous In–Ga–Zn oxide (In:Ga:Zn = 2:2:1)", "defect": "one added H", "method": "Plane-wave PAW DFT in VASP 6.6.1, with the potentials In_d, Ga_d_GW, Zn, O and H, at 450 eV, in a periodic amorphous cell of about 72 metal atoms, made self-consistent at the one k-point (¼, ¼, ¼). Each run begins with a rough one in PBEsol, which in a charged cell gives a BRMIX warning, as it starts from neutral atoms. Every run is a single point at a structure that r²SCAN relaxed in our DFT code, in a cell that a learned potential had quenched. A defect's structure is a minimum from a search about one site. It needn't be the lowest there, nor its charge the stable one. The cell has one defect for about 100 O, and a uniform background cancels any charge. Its O are matched to the perfect film's by the least movement, which also names any vacant site, and a distance from the defect is from the nearest of that site and its H. r²SCAN and LAK are meta-GGAs, and HSE06 is a screened hybrid. A quadrupole coupling, as NMR sees it, is C_Q = eQV_zz/h, where V_zz is the largest principal value in size of the electric field gradient at the nucleus, with the atoms at rest and no spin. η is that tensor's asymmetry, from 0 to 1, and near 1 the sign of C_Q means little. Q is 2.85783 for ²H, −25.58 for ¹⁷O, 772 for ¹¹⁵In, 107 for ⁷¹Ga and 122 for ⁶⁷Zn, in mb (Pyykkö, Mol. Phys. 116, 1328, 2018), the last good to 8%. The cores are frozen, so their polarisation is left out. The atoms described are any H, any hydroxyl's O, the nearest metal to any H on metal and, where electrons are trapped, the nearby metal or pair of metals whose spheres gain most s electrons in r²SCAN. Beside an H, those must also match the metals that hold the electrons in our DFT code. If that leaves no O or no metal, the most changed one is added, which is that within 4 Å whose 1s level the defect moves most, up or down. In, Ga and Zn count as bonded to O within 2.65, 2.35 and 2.5 Å, and to H within 2.45, 2.2 and 2.25, and H to O within 1.3.", "film's_making": "The film is modelled by 8 cubic, periodic and stoichiometric cells of 168 atoms, with no surface and no hydrogen of their own. A learned potential cooled each from a melt, at 10 K/ps from 1,900 to 700 K, at no pressure. r²SCAN relaxed the cells to zero pressure, though a cube keeps a shear stress of about 1 GPa, and aged them: it put a vacancy (neutral, and +2) or a proton at each O, or a hydride beside each metal atom, relaxed, undid that and relaxed again, and kept any form that was over 0.04 eV lower with no O–O or metal–metal bond. A wider search can still find lower ones. A sputtered or ALD film isn't made so, and its structure may differ.", "known_errors": "Against PySCF's r²SCAN with all electrons in 11 small molecules, the gradients at In, Ga and Zn were on average 10 to 12% too small with the usual potentials, and 2 to 4% with semicore ones, which free the next s and p shells. With either they were about 4% too small at O, and 3% too large at H. In four cells of amorphous InGaZnO₄, semicore potentials raised In's by 10%, Ga's by 9% and Zn's by 4%. No value here is corrected for that. In five defects' cells with the usual potentials, a cutoff of 600 eV or four k-points moved an element's in r²SCAN by under 1% on average. No larger cell was tried, and no second code has repeated a film.", "lab_check": "Against seven measured couplings of Zn, Ga and O in crystalline oxides and hydroxides, r²SCAN's median miss was 20%, which misses our bar of 15%, LAK's 20% and HSE06's 18%. r²SCAN's were 20 to 26% too small at three Ga, 43% at the one Zn, and up to 17% too large at three O. With semicore potentials, which we tried afterwards, its median miss was 18%. We found none at In or H, or in a film.", "series": "Quadrupole couplings: added H atoms in amorphous In–Ga–Zn oxide (In:Ga:Zn = 2:2:1)", "cell": {"name": "cell 5, site 84", "atoms_with_no_defect": "In28 Ga28 Zn14 O98", "side_Å": 12.82, "film's_density_g/cm³": 5.88}, "charge": "+1", "hydrogen_is": "a hydroxyl", "atoms_within_4_Å_of_the_defect_or_described_below,_by_their_numbers_in_this_cell,_xyz_in_Å": "H 168: 0.00 0.00 0.00; O 150: -0.03 0.14 0.98; O 84: -0.23 -0.35 -1.64; Ga 44: 1.90 0.27 1.33; Ga 49: -1.36 -1.76 -1.13; Ga 48: -0.22 -1.54 2.02; In 6: -1.66 1.38 -1.47; O 95: 2.59 -0.33 -0.22; O 107: -0.66 -2.55 0.39; O 117: -2.68 -0.48 -0.87; O 113: 1.87 2.17 0.68; O 135: -1.75 2.33 0.51; O 82: 0.39 2.39 -1.75; Zn 63: -1.85 1.15 2.10; O 126: 1.60 -1.24 2.44; Ga 34: 0.76 -0.21 -3.16; In 18: 2.74 1.60 -1.17; In 8: 0.08 3.40 0.18; O 132: -1.42 -0.64 3.12; O 115: 2.56 -0.15 -2.72; Ga 52: 3.03 -1.74 -1.37", "nuclei": [{"nucleus": "²H of atom 168", "is": "a hydroxyl's H", "neighbours_(and_how_many_O_each_metal_has)": "nearest O at 0.990 and 1.69 Å; its O has Ga at 1.97 Å (5 O), Ga at 1.99 Å (5 O), Zn at 2.37 Å (5 O)", "C_Q_MHz": {"r²SCAN": 0.212, "LAK": 0.21, "HSE06": 0.213}, "η": {"r²SCAN": 0.03, "LAK": 0.04, "HSE06": 0.03}}, {"nucleus": "¹⁷O of atom 150", "is": "a hydroxyl's O", "neighbours_(and_how_many_O_each_metal_has)": "Ga at 1.97 Å (5 O), Ga at 1.99 Å (5 O), Zn at 2.37 Å (5 O); H at 0.990 Å", "from_the_defect_Å": 0.99, "in_the_perfect_film": "Ga at 1.86 Å (5 O), Ga at 1.90 Å (5 O), Zn at 2.02 Å (5 O)", "moved_from_there_Å": 0.27, "in_the_perfect_film_in_r²SCAN": {"C_Q_MHz": 3.51, "η": 0.52}, "C_Q_MHz": {"r²SCAN": -5.05, "LAK": -5.33, "HSE06": -5.07}, "η": {"r²SCAN": 0.41, "LAK": 0.37, "HSE06": 0.43}}, {"nucleus": "⁷¹Ga of atom 44", "is": "the most changed metal within 4 Å", "neighbours": "O at 1.80, 1.90, 1.90, 1.97 and 2.00 Å; nearest metal Ga at 2.87 Å", "from_the_defect_Å": 2.33, "in_the_perfect_film": "O at 1.82, 1.86, 1.95, 1.96 and 2.02 Å; nearest metal Ga at 2.74 Å", "moved_from_there_Å": 0.22, "in_the_perfect_film_in_r²SCAN": {"C_Q_MHz": -9.0, "η": 0.38}, "C_Q_MHz": {"r²SCAN": 17.8, "LAK": 18.0, "HSE06": 18.4}, "η": {"r²SCAN": 0.67, "LAK": 0.67, "HSE06": 0.68}}], "other_atoms_within_4_Å": {"columns": "the atom (and its neighbours), its distance from the defect in Å, C_Q in MHz in the perfect film in r²SCAN, the same here in r²SCAN, LAK and HSE06, and η here in r²SCAN", "rows": ["O 84 (InGa2) 1.69 5.11 4.11 3.88 4.25 0.77", "Ga 49 (4 O) 2.49 -10.2 12.1 12.1 12.6 0.52", "Ga 48 (5 O) 2.55 -16.8 8.9 9.0 9.2 0.98", "In 6 (6 O) 2.61 -133 138 137 145 0.72", "O 95 (InGa2) 2.62 -4.70 -4.64 -4.42 -4.79 0.93", "O 107 (Ga3) 2.66 5.38 5.51 5.12 5.76 0.44", "O 117 (InGa2) 2.86 5.38 5.28 4.88 5.55 0.11", "O 113 (In3Ga) 2.94 -2.50 2.64 2.43 2.84 0.86", "O 135 (In2Zn2) 2.95 -3.02 -2.67 -2.56 -2.75 0.34", "O 82 (In3Ga) 2.99 -3.65 -3.59 -3.43 -3.75 0.66", "Zn 63 (5 O) 3.03 -12.8 12.6 13.0 13.0 0.81", "O 126 (Ga3) 3.17 -2.82 -2.84 -2.68 -2.97 0.85", "Ga 34 (4 O) 3.26 27.7 26.1 26.1 26.8 0.13", "In 18 (6 O) 3.38 -191 -199 -196 -208 0.39", "In 8 (6 O) 3.41 136 156 155 162 0.32", "O 132 (InGaZn2) 3.49 4.12 2.73 2.62 2.80 0.81", "O 115 (InGa3) 3.74 2.94 2.91 2.80 2.95 0.73", "Ga 52 (5 O) 3.76 12.2 -13.6 -13.7 -14.2 0.78"]}, "run_times": ["r²SCAN ground state, with core levels and field gradients, in VASP, 2 runs (168 to 169 atoms): 542 to 591 s each on 16 vCPUs (Intel Xeon).", "LAK ground state, with core levels and field gradients, in VASP (169 atoms): 750 s on 16 vCPUs (AMD EPYC).", "HSE06 ground state, with core levels and field gradients, in VASP (169 atoms): 3,789 s on 16 vCPUs (AMD EPYC)."]}